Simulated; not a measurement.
{"formula": "ZnFeF4", "space_group": "Cmmm", "property": "lattice thermal conductivity", "of": {"temperature_K": 600}, "method": {"name": "the phonons' Boltzmann equation with three-phonon, four-phonon and isotope scattering but none by spins, and wave-like tunnelling between branches, on forces from r²SCAN+U", "program": "The DFT code, phono3py 4.13 and FourPhonon 1.3, with our own scripts for the force constants", "known_error": "In our tests near 300 K, some in PBEsol, crystals that were too anharmonic for this method or had imaginary modes came out at 0.3 to 4 times the measured value."}, "notes": ["The crystal is taken as perfectly ordered, and any mixing of its elements on one kind of site, as in a solid solution, would usually lower the conductivity, and greatly if their masses differ widely.", "The forces are those of the antiferromagnetic state that was calculated, at 0 K. Heat that the spins carry is left out, and so is their scattering of phonons. That scattering would lower the lattice's part, above all where the spins are disordered. In our test at 300 K, MnF₂, MnO and MnTe, and NiO and Fe₂O₃ with a U, came out at 0.7 to 1.4 times their measured conductivities, but Cr₂O₃ at 3.4 times.", "An element's sites are numbered in the order in which the structure lists them.", "Wavevectors q are in the reciprocal axes of the conventional cell.", "The remaining notes are on the crystal's structure and ground state.", "In our tests on five chlorides and bromides, the gap in r²SCAN with a U was up to 1.5 eV too narrow. We have tested no fluoride, whose gap may be several eV too narrow.", "r²SCAN+U can choose the wrong magnetic order, or give one to a crystal that really has none."], "caution": "Some of these results are doubtful; see the notes after them.", "structure": {"cell": {"a": 6.653, "b": 6.655, "c": 3.219}, "sites": [["Zn", "2a", 0, 0, 0], ["Fe", "2c", 0.5, 0, 0.5], ["F", "4g", 0.2972, 0, 0], ["F", "4j", 0, 0.1962, 0.5]], "relaxed_in": "r²SCAN+U (U = 2.5 eV on Fe)", "starting_structure": "a calculated one from the Alexandria database"}, "values": {"conductivity_W_per_m_K": null}, "ground_state": {"method": "r²SCAN+U", "program": "dft", "energy_above_hull_meV_per_atom": 7, "magnetic_order": "antiferromagnetic"}, "notes_on_the_results": {"notes": ["The conductivity isn't settled, since in displacements as large as thermal motion's at 600 K the cubic forces are 31.1% of the harmonic ones, and we trust force constants of the lattice at rest only up to 30%. The fitted force constants give no imaginary phonon.", "Its phonons' widths are on average 8.3% of their frequencies, where we trust this perturbation theory only up to 8%. The solution itself came to 3.36 W/(m K), as a mean over directions. That and the figures below may be far off, and count as no values. In our tests, crystals that were too anharmonic mostly came out at 0.4 to 0.9 times their measured conductivities, but CuI at 4 times. The force constants were fitted to the forces in 76 randomly displaced supercells, with Born charges found by perturbation theory with PBEsol+U, on the crystal as relaxed in that, with a U of 3.5 eV on Fe.", "By direction, the solution came to 3.04 W/(m K) along a, 2.93 along b and 4.11 along c.", "The heat capacity is 3.36 MJ/(m³ K). In displacements as large as classical thermal motion's, the cubic forces are 31% of the harmonic ones. The strongest bonds set that figure, which says little of a loosely held atom. Over all the modes, most of which carry little heat, the phonons' widths are on average 8.3% of their frequencies. Four-phonon collisions make 23% of the scattering of those that carry the heat.", "Half of the heat is carried by phonons below 84 cm⁻¹, and nine tenths below 218, in a spectrum that reaches 531. Half is carried by free paths of over 5.4 nm, in modes that hold 2.6% of the heat capacity. Half is carried by phonons that are faster than 2.7 km/s, and half by those that live longer than 1.8 ps. These medians follow whichever modes still carry the heat, so more scattering can raise them.", "By frequency, in steps of 50 cm⁻¹ from zero, the shares of the heat are 23, 38, 16, 11, 5 and 3%, with 4% above 300. By branch, counted from the lowest at each wavevector, the first 6 carry 27, 27, 9, 11, 5 and 3%, and the other 12 together 18%.", "These are the 8 modes with the largest shares of the heat on this mesh of 1,666 wavevectors, each with its number of equivalent wavevectors, its frequency, speed and lifetime, and their joint share: branch 2 at q = (0, 0, 1/17), ×2, 19 cm⁻¹, 3.0 km/s, 42 ps, 1.5%; branch 1 at q = (0, 1/7, 1/17), ×4, 22 cm⁻¹, 2.7 km/s, 24 ps, 1.4%; branch 2 at q = (0, 1/7, 1/17), ×4, 32 cm⁻¹, 3.5 km/s, 14 ps, 1.3%; branch 2 at q = (1/7, 0, 0), ×2, 22 cm⁻¹, 3.0 km/s, 29 ps, 1.3%; branch 3 at q = (0, 0, 1/17), ×2, 38 cm⁻¹, 6.2 km/s, 8.8 ps, 1.3%; branch 1 at q = (1/7, 1/7, 1/17), ×8, 30 cm⁻¹, 2.7 km/s, 12 ps, 1.2%; branch 2 at q = (1/7, 1/7, 1/17), ×8, 46 cm⁻¹, 4.1 km/s, 4.4 ps, 1.0%; branch 3 at q = (1/7, 1/7, 0), ×4, 54 cm⁻¹, 5.2 km/s, 4.4 ps, 1.0%. The modes nearest Γ also stand for the longer waves that the mesh misses, so their shares, and those of the lowest frequencies, depend on the mesh. The four-phonon rates are sampled at random, so the lifetime and share of a mode that is scattered mostly that way can be far off.", "It would be 28% higher without four-phonon scattering, the same with one isotope of each element, and the same by relaxation times. Tunnelling between modes gives 17% of it, or 0.57 W/(m K), which is left out of the shares of the heat above. Our own correction for the longest sound waves, which phono3py's mesh samples poorly, gives 6% of the conductivity. In grains of 100 nm, whose walls scatter every phonon, it is 3.03 W/(m K), or 90% as much. That includes 0.57 W/(m K) of tunnelling, which was calculated again with the walls' scattering added to the modes' widths. Of the heat in those grains, tunnelling aside, half is carried below 92 cm⁻¹ and nine tenths below 234, and the lowest three branches carry 59%. With tunnelling, the conductivity within such a grain is 2.72 W/(m K) along a, 2.68 along b and 3.71 along c. Tunnelling isn't calculated again for the mean values without four-phonon scattering and with one isotope of each element, but is held at 0.57 W/(m K).", "By the fitted force constants, the lowest optical mode at Γ is 58 cm⁻¹, with 100% of its kinetic energy on F (54% on F1 and 46% on F2); and the lowest mode of the waves that double the cell, at the zone-boundary point q = (1, 0, 0), is 64 cm⁻¹, moving the atoms mostly along b, with 49% of its kinetic energy on Zn, 34% on Fe and 17% on F (16% on F2). A mode can be low because its atoms are heavy, so these shares needn't show which atom is held most loosely.", "At 600 K its phonons are strongly damped. Heat then also shifts their frequencies, which is left out, and can change the value by a third or more.", "A separate calculation of its harmonic spectrum, by frozen waves, found no imaginary mode at its own wavevectors."]}, "run_times": {"this_property": ["Drawing of randomly displaced supercells: 2 s on 4 vCPUs (AMD EPYC).", "r²SCAN+U single point, 75 runs (spin-polarised): from 34 s (36 atoms, 2×2×2 k-mesh) to 8.2 min (60 atoms, 12 k-points) on 4 vCPUs, summing to 2.6 h.", "r²SCAN+U single point, 5 runs (spin-polarised): from 26 s (48 atoms, 2×2×2 k-mesh) to 53 s (60 atoms, 2×2×2 k-mesh) on 16 vCPUs (AMD EPYC), summing to 3.0 min.", "PBEsol+U single point, 5 runs (12 atoms, spin-polarised): from 4 s (32 k-points, light settings) to 17 s (256 k-points) on 4 vCPUs, summing to 38 s.", "PBEsol+U search for the lowest filling of the orbitals, 2 runs (12 atoms, 45 k-points, spin-polarised, light settings): 9 to 31 s each on 4 vCPUs (Intel Xeon).", "PBEsol+U relaxation (12 atoms, 72 k-points, spin-polarised, 5 steps): 16 s on 4 vCPUs (Intel Xeon Platinum 8124M).", "PBEsol+U single point with band energies, 2 runs (12 atoms, 256 k-points, spin-polarised): 15 s (bands at 102 k-points) and 32 s (bands at 8 k-points) on 4 vCPUs (AMD EPYC).", "PBEsol+U DFPT permittivity and Born charges with their ground state (12 atoms, 108 k-points, further k-points of its own for the field's response, spin-polarised): 30 s on 16 vCPUs (AMD EPYC).", "phono3py and FourPhonon, phonon Boltzmann transport with three-phonon scattering and randomly sampled four-phonon processes, after a fit of force constants to given forces (6 atoms, 1,666 three-phonon q-points): 3.2 min on 16 vCPUs (AMD EPYC).", "Together these used 12 vCPU-hours."]}}